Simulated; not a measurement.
{"formula": "GeF3", "space_group": "R-3", "property": "infrared spectrum", "method": {"name": "r²SCAN, from the harmonic vibrations at Γ and the Born charges", "program": "dft", "known_error": "In our tests of r²SCAN on 200 measured infrared and Raman lines of 41 crystals, half of the frequencies were within 1.6% and nine in ten within 7%, soft ones worst, but no intensity was compared with a measurement."}, "notes": ["By symmetry, the optical modes are 3Ag + 3Eg, seen in Raman spectra alone; and 4Au + 4Eu, seen in infrared spectra alone.", "Only a few kinds of bond are examined in naming a mode's motion, so it may also stretch others.", "The lines are at their harmonic, transverse frequencies. Stability away from Γ wasn't calculated. Intensities are areas, averaged over directions and for a mole of the formula as it's written. A relative one has the largest as 100, and is null where symmetry forbids the line. Brackets give the direction of the field that is absorbed. Only the main shares of the kinetic energy are given.", "The remaining notes are on the crystal's structure and ground state.", "The gap of a halide in r²SCAN is typically 25 to 35% too narrow, by our tests."], "structure": {"cell": {"a": 5.156, "c": 14.161}, "sites": [["Ge", "3a", 0, 0, 0], ["Ge", "3b", 0, 0, 0.5], ["F", "18f", 0.0084, 0.2897, 0.0738]], "relaxed_in": "r²SCAN", "starting_structure": "a calculated one from the Open Quantum Materials Database"}, "values": {"infrared_active_lines": 8, "strongest_line_cm-1": 526, "its_intensity_km_per_mol": 525, "total_intensity_km_per_mol": 1624, "highest_polar_longitudinal_frequency_cm-1": 654, "lines": [{"frequency_cm-1": 93, "symmetry": "Au (∥ c)", "relative_intensity": 49, "raman_active": false, "kinetic_energy": "Ge 63%, F 37%"}, {"frequency_cm-1": 98, "symmetry": "Eu (⊥ c)", "relative_intensity": 61, "raman_active": false, "kinetic_energy": "Ge 73%, F 27%"}, {"frequency_cm-1": 104, "symmetry": "Eg", "relative_intensity": null, "raman_active": true, "kinetic_energy": "F 100%"}, {"frequency_cm-1": 173, "symmetry": "Ag", "relative_intensity": null, "raman_active": true, "kinetic_energy": "F 100%"}, {"frequency_cm-1": 179, "symmetry": "Au (∥ c)", "relative_intensity": 6, "raman_active": false, "kinetic_energy": "F 95%"}, {"frequency_cm-1": 183, "symmetry": "Eu (⊥ c)", "relative_intensity": 4, "raman_active": false, "kinetic_energy": "F 97%"}, {"frequency_cm-1": 308, "symmetry": "Ag", "relative_intensity": null, "raman_active": true, "kinetic_energy": "F 100%"}, {"frequency_cm-1": 313, "symmetry": "Eg", "relative_intensity": null, "raman_active": true, "kinetic_energy": "F 100%"}, {"frequency_cm-1": 316, "symmetry": "Au (∥ c)", "relative_intensity": 3, "raman_active": false, "kinetic_energy": "F 54%, Ge 46%"}, {"frequency_cm-1": 316, "symmetry": "Eu (⊥ c)", "relative_intensity": 30, "raman_active": false, "kinetic_energy": "F 61%, Ge 39%"}, {"frequency_cm-1": 447, "symmetry": "Eg", "relative_intensity": null, "raman_active": true, "kinetic_energy": "F 100%", "motion": "stretches Ge–F"}, {"frequency_cm-1": 526, "symmetry": "Eu (⊥ c)", "relative_intensity": 100, "raman_active": false, "kinetic_energy": "F 70%, Ge 30%", "motion": "stretches Ge–F"}, {"frequency_cm-1": 537, "symmetry": "Au (∥ c)", "relative_intensity": 57, "raman_active": false, "kinetic_energy": "F 70%, Ge 30%", "motion": "stretches Ge–F"}, {"frequency_cm-1": 616, "symmetry": "Ag", "relative_intensity": null, "raman_active": true, "kinetic_energy": "F 100%", "motion": "stretches Ge–F"}]}, "ground_state": {"method": "r²SCAN", "program": "dft", "energy_above_hull_meV_per_atom": 14, "magnetic_order": "none"}, "notes_on_the_results": {"notes": ["The Born charges, as means over directions and each element's atoms, are 3.76 for Ge and −1.25 for F. A line's dipole needn't follow from the mean Born charges, since their principal values run from −2.41 to −0.63 for F.", "The remaining notes are on the crystal's structure and ground state.", "The crystal's relaxation began in space group P-1 with 8 atoms in the primitive cell, and ended within 0.03 Å of the higher symmetry of space group R-3."]}, "run_times": {"this_property": ["r²SCAN DFPT Γ-point phonons, permittivity and Born charges with their ground state (8 atoms, 100 k-points, 144-point k-mesh for the field's response in a reduced basis, 384-point k-mesh for the sum of the electric susceptibility): 5.2 min on 16 vCPUs (Intel Xeon)."]}}